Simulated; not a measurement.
{"formula": "K4Y3BiSe8", "space_group": "R-3m", "property": "orbital make-up of the electronic states", "method": {"name": "r²SCAN+rVV10, with Löwdin's projections of the states", "program": "our DFT code", "known_error": "In our tests on 61 crystals, our DFT code and VASP agreed within 0.05 eV on a centre and 1 point on a share nine times in ten, but another choice of orbitals often changes a share by 10 to 60% of itself, and typically moves a centre by 0.1 eV, or by 0.3 for an early metal's d and 0.7 for a metal's p."}, "notes": ["Our DFT code projects the states on free atoms' orbitals, made orthogonal by Löwdin's method, and our own script averages over energy, so counts and shares are approximate.", "A shell's centre is the mean energy of the middle 80% of its filled states, over all its element's atoms, and its marks are the means around their 10% and 90% points. Its count includes its share of the bonds, so a formally empty shell has one too.", "Energies are from the valence-band top, and states are counted down to −17 eV. A shell may have gaps between its marks, so its centre is a mean and needn't be a level. Weight in a distant band can pull a mark far out, and the centre too.", "The shares of the highest filled and the lowest empty state are means over any states that are degenerate with them. Those within 0.3 eV can differ, since a flatter band nearby can outweigh that state.", "The rest of the states lies in shells that aren't named, such as most elements' outer s, or in no orbital, as between the atoms. Most metals' empty p shells aren't projected on, so their neighbours' counts and shares take in part of that weight.", "The d shell of Y is wide enough to take in part of the neighbours' states, so its weight in the filled states can be too high.", "These states are calculated without spin–orbit coupling, which would split Bi 6p and Se 4p.", "The remaining notes are on the crystal's structure and ground state.", "Without spin–orbit coupling, the gap in r²SCAN+rVV10 of a compound of Pb, Bi or Po can be far wider than the real one, as it is in PbTe and Bi₂Te₃.", "With spin–orbit coupling a gap in r²SCAN+rVV10 is usually too narrow, so it needn't be nearer the real one than the gap without."], "structure": {"cell": {"a": 8.408, "c": 22.671}, "sites": [["K", "3a", 0, 0, 0], ["K", "9e", 0.5, 0, 0], ["Y", "9d", 0.5, 0, 0.5], ["Bi", "3b", 0, 0, 0.5], ["Se", "6c", 0, 0, 0.2358], ["Se", "18h", 0.1637, 0.8363, 0.0966]], "relaxed_in": "r²SCAN+rVV10", "starting_structure": "a calculated one from the Alexandria database"}, "values": {"filled_shells": {"K 3p": {"electrons_per_atom": 6.0, "centre_eV": -13.08, "lower_mark_eV": -13.2, "upper_mark_eV": -12.8}, "Y 4d": {"electrons_per_atom": 1.7, "centre_eV": null, "lower_mark_eV": null, "upper_mark_eV": -0.9}, "Bi 6s": {"electrons_per_atom": 2.0, "centre_eV": -9.57, "lower_mark_eV": -12.6, "upper_mark_eV": -2.6}, "Bi 6p": {"electrons_per_atom": 2.2, "centre_eV": null, "lower_mark_eV": null, "upper_mark_eV": -2.0}, "Se 4p": {"electrons_per_atom": 4.9, "centre_eV": -1.45, "lower_mark_eV": -2.9, "upper_mark_eV": -0.4}}, "shares_within_0.3_eV_of_the_valence_band_top_percent": {"Se 4p": 86, "Bi 6s": 7, "Y 4d": 5, "Bi 6p": 1, "the rest": 2}, "shares_within_0.3_eV_of_the_conduction_band_bottom_percent": {"Y 4d": 72, "Se 4p": 7, "Bi 6p": 4, "the rest": 17}, "shares_of_the_highest_filled_state_percent": {"Se 4p": 78, "Bi 6s": 13, "Y 4d": 8, "the rest": 2}, "shares_of_the_lowest_empty_state_percent": {"Y 4d": 79, "Se 4p": 5, "the rest": 16}}, "ground_state": {"method": "r²SCAN+rVV10", "program": "our DFT code", "energy_above_hull_meV_per_atom": 1, "magnetic_order": "none"}, "notes_on_the_results": {"notes": ["Part of Y 4d lies far down, among the s bands, which pull its lower mark down to −10.7 eV, and can pull its centre too, which comes out at −2.54 eV, so neither is given as a value.", "Part of Bi 6p lies far down, among the s bands, which pull its lower mark down to −10.0 eV, and can pull its centre too, which comes out at −3.50 eV, so neither is given as a value.", "The highest energy at which K 3p holds most of the states is −12.94 eV, and the next band begins 0.15 eV above that."]}, "run_times": {"this_property": ["Our DFT code, r²SCAN+rVV10 single point with density of states (16 atoms, 4×4×4 k-mesh, 8×8×8 k-mesh for the density of states): 53 s on 16 vCPUs (Intel Xeon)."]}}